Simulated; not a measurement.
{"formula": "BaYAgSe3", "space_group": "Cmcm", "property": "point defect", "of": {"defect": "Ag vacancy"}, "method": {"name": "r²SCAN+rVV10 supercell at one k-point, searched from several starting structures in PBEsol, corrected for its size, and set against HSE06's band edges", "program": "VASP 6.6.1, with our DFT code for the band edges and the permittivity, and pydefect 0.10.1 for the correction", "known_error": "This sort of defect wasn't checked systematically, but donors' levels deeper than 0.1 eV were 0.4 eV from measured ones on average, and anion vacancies' 0.6 eV; formation energies were 0.5 eV off for Schottky and Frenkel pairs, nearly all in halides, and a like calculation of neutral oxygen vacancies was 0.8 eV off."}, "notes": ["Charges from +1 to −1 were calculated, in a supercell of 48 atoms whose images lie 9.5 Å apart. There, at one mean-value k-point, away from Γ, VASP relaxed six defect structures with PBEsol, and then, with r²SCAN+rVV10, the best at each charge that the defect held. A relaxation stops, often at its first step in the second functional, once it is predicted to gain under 4 meV more in the first or 8 meV in the second, and that gain is counted. One that runs out of steps may have up to 50 meV left. The size correction (after Kumagai and Oba) uses a static permittivity of 12.8 to 16.5 by axis.", "The remaining notes are on the crystal's structure and ground state.", "r²SCAN+rVV10 puts Cu's and Ag's filled d levels too high, so such a compound's gap is typically 0.6 to 1.1 eV too narrow, and can close."], "structure": {"cell": {"a": 4.253, "b": 14.098, "c": 10.678}, "sites": [["Ag", "4c", 0, 0.4682, 0.25], ["Ba", "4c", 0, 0.7503, 0.25], ["Y", "4a", 0, 0, 0], ["Se", "4c", 0, 0.0787, 0.25], ["Se", "8f", 0, 0.3629, 0.0494]], "relaxed_in": "r²SCAN+rVV10", "starting_structure": "a measured one from the Crystallography Open Database"}, "values": {"host_band_gap_eV": 2.07, "stable_charges": [0, -1], "transition_levels": [{"charges": "0/-1", "above_valence_band_eV": 0.03, "below_conduction_band_eV": 2.04, "kind": "shallow acceptor"}], "formation_energy_with_fermi_level_at_valence_band_top_eV": {"0": 0.92, "-1": 0.95}, "formation_energy_with_fermi_level_in_mid_gap_eV": -0.08, "growth_for_these_energies": {"favours_the_defect": "most", "chemical_potentials_from_elements_at_0_K_eV": {"Ag": -0.3}, "in_equilibrium_with": ["solid BaSe from the Materials Project", "solid BaY₂Se₄ from the Materials Project", "solid BaSe₃ from the Materials Project"]}, "opposite_growth": {"chemical_potentials_from_elements_at_0_K_eV": {"Ag": 0.0}, "in_equilibrium_with": ["elemental Ag"], "adds_to_formation_energy_eV": 0.3}}, "ground_state": {"method": "r²SCAN+rVV10", "program": "our DFT code", "energy_above_hull_meV_per_atom": 0, "magnetic_order": "none"}, "notes_on_the_results": {"notes": ["Aligned by the mean electrostatic potential, HSE06's valence-band top lies 0.32 eV below r²SCAN+rVV10's, and its conduction-band bottom 0.15 eV above r²SCAN+rVV10's, whose gap is 1.60 eV with the supercell's settings. Unless it is said below, a deep level stays put while those edges move, so its depth changes by that edge's shift.", "The level (0/−1) is shallow: no deeper state of its hole was found by a search that began in PBEsol, and a hydrogen-like model with a calculated band mass of 0.52 free-electron masses binds it by roughly 0.031 eV.", "At a charge of −1, its 4 nearest Se (at first 2.61 to 2.64 Å away) move about 0.1 Å inwards.", "With the Fermi level less than 1.12 eV below the conduction-band bottom its energy is below zero, so it would form until it had pushed the Fermi level back."]}, "run_times": {"this_property": ["Our DFT code, r²SCAN single point, 2 runs (12 atoms): 15 s (48 k-points) and 25 s (144 k-points) on 4 vCPUs (AMD EPYC).", "Our DFT code, r²SCAN single point with band energies (12 atoms, 48 k-points, bands at 52 k-points): 10 s on 16 vCPUs (AMD EPYC).", "Our DFT code, r²SCAN single point with band energies, 2 runs (12 atoms): 11 s (48 k-points, bands at 8 k-points) and 13 s (81 k-points, bands at 4 k-points) on 4 vCPUs (AMD EPYC).", "Our DFT code, HSE06 single point (12 atoms, 48 k-points): 1.8 min on 16 vCPUs (AMD EPYC).", "Our DFT code, r²SCAN DFPT Γ-point phonons, permittivity and Born charges with their ground state (12 atoms, 81 k-points, further k-points of its own for the field's response): 76 s on 16 vCPUs (AMD EPYC).", "pydefect, finite-size charge corrections, 5 runs: 2 to 3 s each on 4 vCPUs (Intel Xeon), summing to 11 s.", "Its runs, timed or not, include those on the perfect crystal, and any on an element, but not those behind its hull of competing phases."]}}